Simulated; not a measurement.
{"subject": "GaP with C on 6.25% of the Ga sites (1.5×10²¹ cm⁻³)", "series": ["Dopants on 6.25% of the Ga sites of GaP (1.5×10²¹ cm⁻³)", "C on Ga in GaP"], "host": {"name": "GaP", "space_group": "F-43m", "conventional_vectors_ang": {"a": [5.452, 0.0, 0.0], "b": [0.0, 5.452, 0.0], "c": [0.0, 0.0, 5.452]}, "about": "Its lattice was relaxed beforehand in our DFT code, with r²SCAN.", "conduction_edge_at": "0.86 of the way from Γ to X", "valence_edge_at": "Γ"}, "cell": {"about": "One neutral dopant in a periodic cell with the undoped lattice, so the dopants form an ordered array, all of them substitutional, with no pairs, clusters or compensating defects. It doesn't show whether so much can be dissolved, or how much of it would be active in a real sample. In particular, one neutral dopant can't form a negative DX centre by taking another's electron.", "formula": "Ga15P16C", "nearest_dopants_apart_ang": 9.4, "vectors_ang": [[-5.452, 5.452, 5.452], [5.452, -5.452, 5.452], [5.452, 5.452, -5.452]]}, "structure": {"method": "r²SCAN in VASP 6.6.1 (our patched build), on a k-mesh of 3×3×3, through Γ, with our own optimiser. PBEsol first relaxed 6 starts with no symmetry in a cell of 64 atoms: the dopant on its site, with its neighbours moved out or in, with a bond broken in either of two ways, and shaken. r²SCAN then relaxed the lowest few there, each with the symmetry that it nearly had, and the best once more with no symmetry and a bond stretched. The lowest, and up to three others that might be lower at this concentration, were then relaxed in this cell. A form with less symmetry is taken only if it's lower by about 0.03 eV. In r²SCAN, a dopant whose valence differs from the replaced atom's began with a moment, and unless one is given lost it, or was lower without it. A hybrid's own relaxation, which wasn't run, might trap a carrier that this leaves free.", "site": "Ga site, beside 4 P", "point_group": "-43m", "keeps_the_site's_symmetry": true, "dopant's_move_ang": 0.0, "bonds_ang": ["P 2.035", "P 2.035", "P 2.035", "P 2.035"], "the_replaced_atom's_bonds_ang": ["P 2.361", "P 2.361", "P 2.361", "P 2.361"], "atoms_near_the_dopant_ang": ["C 0.000 0.000 0.000", "P -1.175 -1.175 1.175", "P -1.175 1.175 -1.175", "P 1.175 1.175 1.175", "P 1.175 -1.175 -1.175", "Ga 0.027 -2.662 2.662", "Ga 0.027 2.662 -2.662", "Ga -2.662 0.027 2.662", "Ga 2.662 2.662 -0.027", "Ga 2.662 -0.027 2.662", "Ga -2.662 2.662 0.027", "Ga -0.027 2.662 2.662", "Ga -0.027 -2.662 -2.662", "Ga 2.662 0.027 -2.662", "Ga 2.662 -2.662 0.027", "Ga -2.662 -0.027 -2.662", "Ga -2.662 -2.662 -0.027"]}, "lattice_strain": {"method": "r²SCAN in VASP 6.6.1 (our patched build): the doped cell's stress, less the undoped cell's and corrected for the plane waves' cutoff and the forces left on its atoms, over the host's stiffness. This is the strain that would free the cell, to first order, averaged over the dopant's orientations. It includes the free carriers' own effect. The bands below are at the undoped lattice, and the gap's further change is the undoped host's under this strain, in r²SCAN.", "known_error": "Against measured lattices, for 17 dopants in Si, Ge, diamond, GaAs, GaSb and two oxides, the median error in the strain over the dopants' density was 0.25 Å³, or 9%, with every sign right, which passed our check. In those oxides, Nb's in SrTiO₃ was 1% too large, and Sn's in In₂O₃ 37% too small. It has no layered host.", "mean_linear_strain_percent": -1.076, "linear_strain_over_the_dopants'_density_ang3": -6.98, "gap's_further_change_eV": -0.054}, "bands": {"method": "Each method is a self-consistent run in VASP 6.6.1 (our patched build) on the structure above, with a Gaussian smearing of 0.08 eV and no spin–orbit coupling. Our own script unfolds its orbitals by projecting them on the host's Bloch states. A doped cell's band edge is where most of the weight of the host's edge state has gone, so the dopant's own states may lie in the gap beyond it. Where the dopant splits degenerate states, an edge or valley is the mean of those that fold onto one k-point of the cell. Changes are from the same cell with no dopant, and an edge's own shift is against the mean potential at the cores of the host's atoms beyond the dopant's neighbours. A share on an atom is that of the weight within all the atoms' spheres. Carriers count as free where over half of their orbital (or 35%, if that gives a whole number of them) lies on the host's few states nearest the edge, or nearly all on its nearest dozen, and the edge itself holds some. Two filled orbitals that share one such state evenly count as one. The plane waves reach 430 eV, with the PAW files C_GW, Ga_d_GW and P_GW. Levels are from the doped cell's valence edge, and their ranges are over the k-points that were run. The dopant's own are the states with over a quarter of their weight on it, within the energies that were looked at. For these levels, an edge that isn't well defined is taken as the undoped cell's, aligned by the potential at the cores, or, in a cell with no free carriers or partly filled band, as its lowest empty level, if that is higher.", "known_error": "Which of a dopant's carriers are bound, and its own levels, weren't checked against measurements, and one dopant in a cell can't be a mixture of charge states. Mo on 6.25% of In₂O₃'s In sites has no free electrons here in HSE06, though measured Mo-doped films have 2 to 5×10²⁰ cm⁻³. In our tests on F in ZnO and Al in Si, a cutoff of 620 eV with finer grids moved the meta-GGAs' change of gap, Fermi level and mass by at most 1%. For Al in 54 atoms of Si, a finer k-mesh moved HSE06's by 3%, 1% and under 1%. The array's shape matters. For 147 dopants in two shapes of cell, scaled to one concentration, r²SCAN's change of gap differed by a median of 0.012 eV (28% of it), and for one in ten by over 0.04 eV, or more than its own size. ", "HSE06, a screened hybrid": {"k_mesh": "2×2×2, shifted off Γ", "spin": "It was started with a moment, and the array's moments are all parallel. An edge's level is the two spins' mean.", "outcome": "It gives no free carriers to the host's bands. The Fermi level lies in a partly filled band of the dopant's own making.", "moment_bohr_magnetons": {"in_the_dopant's_sphere": 0.06, "in_its_neighbours'": 0.09}, "undoped_gap_eV": 2.263, "conduction_edge": {"note": "It isn't well defined, since the dopant spreads its weight over levels that lie well apart.", "split_in_the_minority_spin_between": [{"shift_eV": -0.381, "weight_percent": 27}, {"shift_eV": -0.008, "weight_percent": 55}, {"shift_eV": 0.336, "weight_percent": 8}]}, "valence_edge": {"shift_eV": -0.048, "weight_kept_percent": 92, "on_the_dopant_percent": 1.0, "minority_spin_over_majority_eV": 0.016}, "next_valleys": [{"band": "conduction", "at": "L", "from_the_edge_when_undoped_eV": 0.238, "change_eV": null}, {"band": "conduction", "at": "Γ", "from_the_edge_when_undoped_eV": 0.505, "change_eV": null}], "impurity_bands_in_the_gap": [{"spin": "majority", "range_at_its_few_k_points_eV": [1.15, 1.87], "on_the_dopant_percent": 19, "on_its_neighbours_percent": 34, "can_hold_electrons": 1}, {"spin": "minority", "range_at_its_few_k_points_eV": [1.4, 2.13], "on_the_dopant_percent": 16, "on_its_neighbours_percent": 29, "can_hold_electrons": 1}], "energies_looked_at_eV": [-1.2, 5.7], "notes": ["Its k-mesh is too coarse to give a wide band's mean level or filling, and may part one such band into several entries."]}, "r²SCAN, a meta-GGA": {"k_mesh": "6×6×6, shifted off Γ", "spin": "It was started with a moment, and lost it.", "outcome": "It gives no free carriers to the host's bands. The Fermi level lies in a partly filled band of the dopant's own making.", "undoped_gap_eV": 1.848, "conduction_edge": {"note": "It isn't well defined, since the dopant spreads its weight over levels that lie well apart.", "split_between": [{"shift_eV": -0.472, "weight_percent": 20}, {"shift_eV": -0.057, "weight_percent": 60}, {"shift_eV": 0.246, "weight_percent": 8}]}, "valence_edge": {"shift_eV": -0.057, "weight_kept_percent": 92, "on_the_dopant_percent": 0.9}, "next_valleys": [{"band": "conduction", "at": "L", "from_the_edge_when_undoped_eV": 0.186, "change_eV": null}, {"band": "conduction", "at": "Γ", "from_the_edge_when_undoped_eV": 0.485, "change_eV": null}], "impurity_bands_in_the_gap": [{"mean_eV": 1.46, "range_eV": [0.92, 1.63], "filled_percent": 50, "on_the_dopant_percent": 18, "on_its_neighbours_percent": 33, "can_hold_electrons": 2}], "energies_looked_at_eV": [-1.1, 5.0], "notes": ["It may also have a state with a moment, as another method does. Their energies weren't compared."]}, "TASK, a meta-GGA made for band gaps": {"k_mesh": "6×6×6, shifted off Γ", "spin": "It was started with a moment, and the array's moments are all parallel. An edge's level is the two spins' mean.", "outcome": "It gives no free carriers to the host's bands. The Fermi level lies in a partly filled band of the dopant's own making.", "moment_bohr_magnetons": {"cell": 0.68, "in_the_dopant's_sphere": 0.11, "in_its_neighbours'": 0.16}, "undoped_gap_eV": 2.369, "gap_change_eV": -0.045, "conduction_edge": {"shift_eV": -0.096, "weight_kept_percent": 68, "on_the_dopant_percent": 7.0, "split_in_the_majority_spin_between": [{"shift_eV": -0.807, "weight_percent": 11}, {"shift_eV": -0.14, "weight_percent": 66}, {"shift_eV": 0.947, "weight_percent": 10}], "minority_spin_over_majority_eV": 0.089}, "valence_edge": {"shift_eV": -0.051, "weight_kept_percent": 92, "on_the_dopant_percent": 0.9, "minority_spin_over_majority_eV": 0.031}, "next_valleys": [{"band": "conduction", "at": "L", "from_the_edge_when_undoped_eV": 0.239, "change_eV": null}, {"band": "conduction", "at": "Γ", "from_the_edge_when_undoped_eV": 0.808, "change_eV": 0.246}], "impurity_bands_in_the_gap": [{"spin": "majority", "mean_eV": 1.64, "range_eV": [1.14, 1.78], "filled_percent": 84, "on_the_dopant_percent": 21, "on_its_neighbours_percent": 38, "can_hold_electrons": 1}, {"spin": "minority", "mean_eV": 1.87, "range_eV": [1.36, 2.02], "filled_percent": 16, "on_the_dopant_percent": 20, "on_its_neighbours_percent": 36, "can_hold_electrons": 1}], "energies_looked_at_eV": [-0.9, 5.5]}, "LAK, a meta-GGA made for gaps and bonding": {"k_mesh": "6×6×6, shifted off Γ", "spin": "It was started with a moment, and the array's moments are all parallel. An edge's level is the two spins' mean.", "outcome": "It gives no free carriers to the host's bands. The Fermi level lies in a partly filled band of the dopant's own making.", "moment_bohr_magnetons": {"cell": 0.66, "in_the_dopant's_sphere": 0.09, "in_its_neighbours'": 0.15}, "undoped_gap_eV": 2.241, "conduction_edge": {"note": "It isn't well defined, since the dopant spreads its weight over levels that lie well apart.", "split_in_the_minority_spin_between": [{"shift_eV": -0.443, "weight_percent": 21}, {"shift_eV": -0.032, "weight_percent": 61}]}, "valence_edge": {"shift_eV": -0.052, "weight_kept_percent": 92, "on_the_dopant_percent": 0.9, "minority_spin_over_majority_eV": 0.027}, "next_valleys": [{"band": "conduction", "at": "L", "from_the_edge_when_undoped_eV": 0.234, "change_eV": null}, {"band": "conduction", "at": "Γ", "from_the_edge_when_undoped_eV": 0.657, "change_eV": null}], "impurity_bands_in_the_gap": [{"spin": "majority", "mean_eV": 1.66, "range_eV": [1.17, 1.8], "filled_percent": 83, "on_the_dopant_percent": 19, "on_its_neighbours_percent": 36, "can_hold_electrons": 1}, {"spin": "minority", "mean_eV": 1.89, "range_eV": [1.38, 2.04], "filled_percent": 17, "on_the_dopant_percent": 18, "on_its_neighbours_percent": 34, "can_hold_electrons": 1}], "energies_looked_at_eV": [-1.1, 5.3]}}, "run_times": ["PBEsol relaxation of a doped cell in VASP, 6 runs (64 atoms): 257 to 587 s each on 8 vCPUs (AMD EPYC, Intel Xeon).", "r²SCAN relaxation of a doped cell in VASP, 3 runs (64 atoms): 1,097 to 10,164 s each on 32 vCPUs (AMD EPYC).", "r²SCAN relaxation of a doped cell in VASP (32 atoms): 825 s on 8 vCPUs (AMD EPYC).", "r²SCAN bands of the doped cell in VASP (32 atoms): 559 s on 16 vCPUs (AMD EPYC).", "r²SCAN relaxation of a doped cell in VASP (32 atoms): 334 s on 16 vCPUs (AMD EPYC).", "r²SCAN stress of the doped cell in VASP (32 atoms): 1,480 s on 16 vCPUs (AMD EPYC).", "r²SCAN stress of the undoped cell in VASP (32 atoms): 496 s on 16 vCPUs (AMD EPYC).", "r²SCAN bands of the doped cell in VASP (32 atoms): 672 s on 32 vCPUs (Intel Xeon).", "r²SCAN bands of the undoped cell in VASP (32 atoms): 999 s on 16 vCPUs (Intel Xeon).", "TASK bands of the doped cell in VASP (32 atoms): 655 s on 32 vCPUs (AMD EPYC).", "TASK bands of the undoped cell in VASP (32 atoms): 582 s on 16 vCPUs (Intel Xeon).", "LAK bands of the doped cell in VASP (32 atoms): 899 s on 32 vCPUs (AMD EPYC).", "LAK bands of the undoped cell in VASP (32 atoms): 615 s on 16 vCPUs (AMD EPYC).", "HSE06 bands of the doped cell in VASP (32 atoms): 3,100 s on 32 vCPUs (AMD EPYC).", "HSE06 bands of the undoped cell in VASP (32 atoms): 2,128 s on 32 vCPUs (Intel Xeon)."]}